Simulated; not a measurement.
{"formula": "Sr3Ag4Sn4", "space_group": "Immm", "property": "electric field gradients and quadrupole couplings", "method": {"name": "r²SCAN", "program": "dft", "known_error": "In our tests on 74 crystals, 83 quadrupole couplings of various elements lay typically 10% from the measured ones, and within 25% four times in five, though small ones can be far off."}, "notes": ["The gradients are for atoms at rest. Vzz is the tensor's principal value of largest size. A coupling is the size of eQVzz/h, for the isotope's tabulated quadrupole moment Q (Stone, IAEA, INDC(NDS)-0833, 2021). A site's number counts its element's sites in the structure's order.", "Spin–orbit coupling is left out, which can move the gradients at and beside Sn. In our tests it moved some heavy elements' by next to nothing, and Bi's in Bi₂Se₃ by over half."], "caution": "Some of these results are doubtful; see the notes after them.", "structure": {"cell": {"a": 4.815, "b": 7.584, "c": 15.869}, "sites": [["Sr", "2a", 0, 0, 0], ["Sr", "4j", 0.5, 0, 0.3694], ["Ag", "8l", 0, 0.3108, 0.3308], ["Sn", "4h", 0, 0.1868, 0.5], ["Sn", "4i", 0, 0, 0.2187]], "relaxed_in": "r²SCAN", "starting_structure": "a calculated one from the Alexandria database"}, "values": {"sites": {"Sr1": {"Vzz_1e21_V_per_m2": -2.41, "asymmetry": 0.29, "Vzz_axis": "along b", "isotope": "87Sr", "quadrupole_coupling_size_MHz": 17.8, "highest_NQR_line_MHz": 2.94}, "Sr2": {"Vzz_1e21_V_per_m2": 2.75, "asymmetry": 0.58, "Vzz_axis": "along b", "isotope": "87Sr", "quadrupole_coupling_size_MHz": 20.3, "highest_NQR_line_MHz": 3.29}, "Ag": {"Vzz_1e21_V_per_m2": -3.19, "asymmetry": 0.71}, "Sn1": {"Vzz_1e21_V_per_m2": -4.42, "asymmetry": 0.0}, "Sn2": {"Vzz_1e21_V_per_m2": 7.45, "asymmetry": 0.19}}}, "ground_state": {"method": "r²SCAN", "program": "dft", "energy_above_hull_meV_per_atom": 32, "magnetic_order": "none"}, "notes_on_the_results": {"notes": ["At Ag, Sn1 and Sn2, a coarser mesh of k-points may change the gradient by up to a quarter, or by 0.04 × 10²¹ V/m² where it is small."]}, "run_times": {"this_property": ["r²SCAN single point with electric field gradients (11 atoms, 648 k-points): 17 s on 16 vCPUs (AMD EPYC).", "r²SCAN single point with electric field gradients (11 atoms, 320 k-points): 39 s on 4 vCPUs (AMD EPYC).", "Together these used 7.1 vCPU-minutes."]}}